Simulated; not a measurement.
{"step": "BH* → B* + H*", "face": "Cu(111)", "about": "Part of a network of reactions for the thermal atomic layer deposition of Cu on itself. The slab was cut from the crystal at rev-vdW-DF2's lattice (a = 3.608 Å), and is 6.2 Å thick, with its lowest 50% of atoms held. In rev-vdW-DF2's tests of this slab with Cl, CO and an adatom, a finer k-mesh than the energies' moved an energy of adsorption by up to 0.02 eV (1.4%), a wider cell (where the site was the same) by 0.03 eV (2.2%), and more held layers by 0.04 eV (3.0%), where the percentages are of those energies' mean size.", "method": "Plane-wave PAW DFT in our DFT code. rev-vdW-DF2 made the structures and vibrations, from starts that learned potentials proposed, and r²SCAN+rVV10, optB88-vdW and RPBE are single points on those structures. optB88-vdW is close kin to rev-vdW-DF2, so their agreement shows little, and RPBE has no dispersion, so it binds large fragments too weakly. A star marks what is adsorbed. Each fragment is alone in its cell on a clean face, where a film that grows is crowded and rough. Energies are electronic, with no zero-point energy unless they say so. The slab is Cu64, with its lowest 32 atoms held, in a cell of 0.90 nm² by 22.5 Å, with a dipole correction. Its k-mesh is 2×2 shifted for structures and 4×4 shifted for energies, which are extrapolated from a Gaussian smearing of 0.2 eV. Each energy had a search for lower electronic states. rev-vdW-DF2's also tested for a magnet, and the other methods have spin only where it found one. Wavenumbers are with the slab held still, so by the reduced mass the stretch of a bond to one of its atoms is too low, by up to about half where that atom is much the lighter. Reactants and products are each at their lowest found, and apart, from runs that aren't among those timed here. Atoms count as bonded within 1.22 times the sum of their covalent radii plus 0.1 Å, and hollows of different stacking aren't told apart.", "search": "The learned potential PET-MAD began 18 scans and 40 guesses with the bonds half made, and refined the lowest, which it also tried at 24 other places. Another learned potential climbed from 32 copies of the lowest tops. DFT tried 1 of the lowest paths, and a lower one may exist. Moves between sites and conformers are taken to be faster than the step. One calculator jumped between all these structures, which is the likely cause of any warning on its trajectory's energy.", "known_errors": ["Against 15 barriers of small molecules on Ru, Rh, Ir and NiAl, derived from measurements (three are those of functionals that match molecular beams, one of them RPBE), the mean absolute error was 0.41 eV (46% of the mean size) in rev-vdW-DF2, 0.50 (55%) in r²SCAN+rVV10, 0.35 (39%) in optB88-vdW and 0.16 (18%) in RPBE. On average rev-vdW-DF2 put the 7 from the gas 0.56 eV (77%) too low, the 5 splittings on the surface 0.29 eV (31%) too low and the 3 recombinations 0.28 eV (22%) too high. In rev-vdW-DF2, 29 differences between them of over 0.2 eV (0.87 on average) were 58% off, and 86% had the right sign. So rev-vdW-DF2 missed our pass mark (0.2 eV and 25%, with differences under 50% off and 85% right in sign). RPBE met it. Trends between faces are barely tested. No measured case had a halogen, a precursor or a large ligand, or was on Mo or a silicide.", "A random 162 steps were searched again on PET-MAD alone, about three times as hard and from another seed. In rev-vdW-DF2 its top was over 0.1 eV lower (about 14% of a typical barrier) in 24, and that much higher in 11. Only 10 of the lower ones were converged saddles that lead to the products, and those were at most 0.5 eV lower.", "As a test of the program alone, VASP made r²SCAN+rVV10 single points on the same structures for 1099 steps of smaller fragments without spin. Its barriers differed from our DFT code's by a mean 0.004 eV (0.6% of their mean size), and by at most 0.03."], "outcome": "The top is a saddle that was converged on DFT's forces, with a negative curvature along its mode. DFT relaxations from its two sides gave the structures before and after it. Those could stop at 0.05 eV/Å, so either may be a shelf and no true minimum.", "top_above_the_reactants_eV": {"rev-vdW-DF2": 1.33, "r²SCAN+rVV10": 1.2, "optB88-vdW": 1.44, "RPBE": 1.47, "range": "0.27 eV, 20% of their mean size (0.24 eV without RPBE)"}, "reaction_energy_eV": {"rev-vdW-DF2": 0.96, "r²SCAN+rVV10": 0.8, "optB88-vdW": 1.04, "RPBE": 1.09, "range": "0.29 eV, 30% of their mean size (0.24 eV without RPBE)", "signs": "agree"}, "rates": {"about": "By transition-state theory, at kT/h over the highest in free energy of the top and the two sides, with no tunnelling, diffusion or count of equivalent paths. Where two fragments meet, a constant is per site, and is to be multiplied by both coverages. The adsorbate's atoms vibrate harmonically on a rigid slab, with imaginary modes and those under 50 cm⁻¹ raised to that, which understates the entropy of what is loosely bound.", "°C": [200, 300, 400], "forward": {"rev-vdW-DF2_zero_point_change_to_the_top_eV": -0.09, "rev-vdW-DF2_prefactor_over_the_top_at_300_°C_per_s": "6.1e+12", "log10_rate_constant_per_s": {"rev-vdW-DF2": [-0.4, 1.9, 3.5], "r²SCAN+rVV10": [1.0, 3.1, 4.6], "optB88-vdW": [-1.5, 1.0, 2.8], "RPBE": [-1.9, 0.7, 2.5], "range": [2.9, 2.4, 2.1], "range_without_RPBE": [2.5, 2.1, 1.8]}}, "backward": {"rev-vdW-DF2_zero_point_change_to_the_top_eV": -0.05, "rev-vdW-DF2_prefactor_over_the_top_at_300_°C_per_s": "1.1e+13", "log10_rate_constant_per_s": {"rev-vdW-DF2": [9.6, 10.3, 10.8], "r²SCAN+rVV10": [9.3, 10.0, 10.5], "optB88-vdW": [9.4, 10.1, 10.6], "RPBE": [9.5, 10.2, 10.7], "range": [0.3, 0.3, 0.3], "range_without_RPBE": [0.3, 0.3, 0.3]}}}, "in_rev-vdW-DF2": {"apart": {"BH*": "B to 3 Cu", "B*": "B to 4 Cu", "H*": "H to 3 Cu"}, "along_the_path": {"before": {"eV_against_the_top_on_the_structures_mesh": -1.31, "parting_B1–H2_Å": 1.2, "bonded": "B to 3 Cu"}, "top": {"eV_against_the_top_on_the_structures_mesh": 0.0, "parting_B1–H2_Å": 1.91, "bonded": "B to 4 Cu; H to 2 Cu"}, "after": {"eV_against_the_top_on_the_structures_mesh": -0.42, "parting_B1–H2_Å": 3.31, "bonded": "B to 4 Cu; H to 3 Cu"}}, "at_the_top": {"bonds_to_the_slab_Å": {"B1–Cu(s)": [1.88, 1.91, 2.12, 2.32], "H2–Cu(s)": [1.72, 1.76]}, "bader_charge_e": -0.24, "bader_charges_e": {"B1": -0.05, "H2": -0.19}, "work_function_eV": {"clean": 5.02, "with_it": 5.06}, "d_band_centre_of_the_bonded_atoms_when_clean_eV": -2.44, "largest_move_of_a_slab_atom_Å": 0.3, "wavenumbers_cm-1": "594i 230 440 589 775 1063", "structure_Å": "B1 0.00 0.00 1.04; H2 1.30 -1.39 1.05; Cu(s) 1.58 -0.09 -0.03; Cu(s) 0.04 1.93 0.18; Cu(s) -0.01 -2.15 0.15; Cu(s) -1.54 -0.12 -0.04"}}, "run_times": ["a search for a fragment's poses with the learned potential PET-MAD (66 atoms): 62 s on 16 vCPUs (AMD EPYC).", "a search for a step's saddles with the learned potential PET-MAD (66 atoms): 416 s on 16 vCPUs (Intel Xeon).", "rev-vdW-DF2 search for a saddle and its ends in our DFT code, with the learned potential PET-MAD choosing the steps (66 atoms): 743 s on 16 vCPUs (Intel Xeon).", "rev-vdW-DF2 relaxation of a slab in our DFT code (64 atoms): 33 s on 16 vCPUs (AMD EPYC).", "rev-vdW-DF2 single point on a slab in our DFT code, with a search for lower electronic states, 3 runs (64 to 66 atoms): 61 to 378 s each on 16 vCPUs (AMD EPYC, Intel Xeon).", "r²SCAN+rVV10 single point on a slab in our DFT code, with a search for lower electronic states, 2 runs (64 to 66 atoms): 156 to 231 s each on 16 vCPUs (AMD EPYC).", "optB88-vdW single point on a slab in our DFT code, with a search for lower electronic states, 2 runs (64 to 66 atoms): 51 to 180 s each on 16 vCPUs (AMD EPYC, Intel Xeon).", "RPBE single point on a slab in our DFT code, with a search for lower electronic states, 2 runs (64 to 66 atoms): 42 to 79 s each on 16 vCPUs (AMD EPYC, Intel Xeon).", "searches for saddles and their ends with a learned potential, and not DFT (66 atoms): 16 s on one shared H100.", "rev-vdW-DF2 force constants of an adsorbate by finite differences in our DFT code (66 atoms): 263 s on 16 vCPUs (Intel Xeon)."]}